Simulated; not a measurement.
{"formula": "Hf2Ni", "space_group": "I4/mcm", "property": "plasma frequency and Fermi velocity", "method": {"name": "r²SCAN", "program": "The DFT code and BoltzTraP2 26.3.1", "known_error": "In our tests on 28 metals, its plasma frequencies missed the measured ones by 13% in the median and were mostly too high, most of all in the magnets Fe and FeSn, at 1.7 and 2.6 times the measured."}, "notes": ["BoltzTraP2 interpolated the bands from 1183 irreducible k-points. The sums over the Fermi surface are at 300 K, without spin–orbit coupling. The plasma frequency is Drude's, unscreened. All electrons are taken to have one mean free path λ, which isn't calculated. Correlations that make electrons heavier are left out."], "caution": "Some of these results are doubtful; see the notes after them.", "structure": {"cell": {"a": 6.377, "c": 5.229}, "sites": [["Hf", "8h", 0.165, 0.665, 0], ["Ni", "4a", 0, 0, 0.25]], "relaxed_in": "r²SCAN", "starting_structure": "a measured one from the Crystallography Open Database"}, "values": {"plasma_frequency_eV": 2.02, "rms_fermi_velocity_1e5_m_per_s": 2.22, "resistivity_times_mean_free_path_1e-16_ohm_m2": 29.4, "lowest_plasma_frequency_eV": 1.87, "highest_plasma_frequency_eV": 2.29, "resistivity_times_mean_free_path_along_best_axis_1e-16_ohm_m2": 24.0, "resistivity_times_mean_free_path_along_worst_axis_1e-16_ohm_m2": 33.2}, "ground_state": {"method": "r²SCAN", "program": "dft", "energy_above_hull_meV_per_atom": 13, "magnetic_order": "none"}, "notes_on_the_results": {"notes": ["The plasma frequency is 1.87 eV in the ab plane and 2.29 along c, with a root mean square of 2.02.", "The resistivity times λ is 33.2 × 10⁻¹⁶ Ω m² in the ab plane and 24.0 along c, with a harmonic mean of 29.4.", "A check of the slopes at some points suggests that the interpolation makes the plasma frequency about 3% too low.", "The remaining notes are on the crystal's structure and ground state.", "Learned potentials relaxed some other structures of this formula and put them higher, and DFT didn't calculate them, so one may still be lower."]}, "run_times": {"this_property": ["r²SCAN single point with band energies, 5 runs (6 atoms, 432 k-points): from 11 s (bands at 75 k-points) to 32 s (bands at 320 k-points) on 4 vCPUs (AMD EPYC), summing to 1.7 min.", "r²SCAN single point with band energies, 2 runs (6 atoms, 432 k-points): 22 s (bands at 453 k-points) and 26 s (bands at 1,183 k-points) on 16 vCPUs.", "BoltzTraP2, band interpolation and Boltzmann transport, 4 runs (6 atoms, 8 bands): from 4 s (75 irreducible k-points) to 13 s (1,183 irreducible k-points) on 4 vCPUs (Intel Xeon), summing to 27 s.", "Together these used 22 vCPU-minutes."]}}